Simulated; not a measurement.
{"formula": "SmPdTl", "space_group": "P-62m", "property": "plasma frequency and Fermi velocity", "method": {"name": "r²SCAN", "program": "Our DFT code and BoltzTraP2 26.3.1", "known_error": "In our tests on 28 metals, its plasma frequencies missed the measured ones by 13% in the median and were mostly too high, most of all in the magnets Fe and FeSn, at 1.7 and 2.6 times the measured."}, "notes": ["BoltzTraP2 interpolated the bands from 1344 irreducible k-points. The sums over the Fermi surface are at 300 K, without spin–orbit coupling. The plasma frequency is Drude's, unscreened. All electrons are taken to have one mean free path λ, which isn't calculated. Correlations that make electrons heavier are left out.", "The remaining notes are on the crystal's structure and ground state.", "Sm is calculated as trivalent, with its 4f electrons held in the core, so their moment and levels are left out. Its PAW file is pslibrary's, regenerated with an added f projector that was set by agreement with VASP.", "The ground state's values with spin–orbit coupling are our DFT code's without it, plus the changes that VASP finds in r²SCAN, since our DFT code can't add it with our PAW files that hold 4f electrons in the core."], "caution": "The crystal's structure or ground state is in some doubt; see the notes after the results.", "structure": {"cell": {"a": 7.872, "c": 3.838}, "sites": [["Sm", "3f", 0.4032, 0, 0], ["Pd", "1a", 0, 0, 0], ["Pd", "2d", "1/3", "2/3", 0.5], ["Tl", "3g", 0.7338, 0, 0.5]], "relaxed_in": "r²SCAN", "starting_structure": "a measured one from the Crystallography Open Database"}, "values": {"plasma_frequency_eV": 3.38, "rms_fermi_velocity_1e5_m_per_s": 3.85, "resistivity_times_mean_free_path_1e-16_ohm_m2": 19.4, "lowest_plasma_frequency_eV": 2.76, "highest_plasma_frequency_eV": 4.37, "resistivity_times_mean_free_path_along_best_axis_1e-16_ohm_m2": 11.2, "resistivity_times_mean_free_path_along_worst_axis_1e-16_ohm_m2": 30.7}, "ground_state": {"method": "r²SCAN", "program": "our DFT code", "energy_above_hull_meV_per_atom": 0, "magnetic_order_without_4f_moments": "none"}, "notes_on_the_results": {"notes": ["The plasma frequency is 2.76 eV in the ab plane and 4.37 along c, with a root mean square of 3.38. On their own k-mesh, these sums have 0.68 states per eV and atom at the Fermi level.", "The resistivity times λ is 30.7 × 10⁻¹⁶ Ω m² in the ab plane and 11.2 along c, with a harmonic mean of 19.4.", "The remaining notes are on the crystal's structure and ground state.", "Learned potentials relaxed some other structures of this formula and put them higher, and DFT didn't calculate them, so one may still be lower."]}, "run_times": {"this_property": ["Our DFT code, r²SCAN single point with band energies (9 atoms, 250 k-points, bands at 49 k-points): 22 s on 4 vCPUs (AMD EPYC).", "Our DFT code, r²SCAN single point with band energies, 8 runs (9 atoms, 250 k-points): from 13 s (bands at 108 k-points) to 57 s (bands at 1,344 k-points) on 16 vCPUs, summing to 3.5 min.", "BoltzTraP2, band interpolation and Boltzmann transport, 5 runs (9 atoms, 6 bands): from 3 s (49 irreducible k-points) to 16 s (1,344 irreducible k-points) on 4 vCPUs (AMD EPYC), summing to 32 s.", "Together these used 59 vCPU-minutes."]}}